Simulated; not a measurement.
{"fragment": "Ni(CH3N(CH3)CH2C(CH3)O)", "formula": "NiC5H11NO", "face": "NiSi(111)", "about": "Part of a network of reactions for the thermal atomic layer deposition of NiSi on itself. The slab was cut from the crystal at rev-vdW-DF2's lattice (a = 5.156, b = 3.364, c = 5.600 Å), and is 8.2 Å thick, with its lowest 57% of atoms held and Ni and Si outermost. In rev-vdW-DF2 it had the lowest surface energy, by only 1 to 3%, of 39 endings of 9 low-index faces that aren't polar, each in its smallest cell, at chemical potentials midway between those of the film's equilibria with its two neighbouring solids. In rev-vdW-DF2's tests of this slab with Cl, CO and an adatom, a finer k-mesh than the energies' moved an energy of adsorption by up to 0.01 eV (0.8%), a wider cell (where the site was the same) by 0.009 eV (0.7%), and more held layers by 0.03 eV (2.3%), where the percentages are of those energies' mean size.", "method": "Plane-wave PAW DFT. rev-vdW-DF2 made the structures and vibrations, from starts that learned potentials proposed, and r²SCAN+rVV10, optB88-vdW and RPBE are single points on those structures. optB88-vdW is close kin to rev-vdW-DF2, so their agreement shows little, and RPBE has no dispersion, so it binds large fragments too weakly. A star marks what is adsorbed. Each fragment is alone in its cell on a clean face, where a film that grows is crowded and rough. Energies are electronic, with no zero-point energy unless they say so. The slab is Ni42Si48, with its lowest 51 atoms held, in a cell of 1.16 nm² by 25 Å, with a dipole correction. Its k-mesh is 2×2 shifted for structures and 3×3 shifted for energies, which are extrapolated from a Gaussian smearing of 0.2 eV. Each energy had a search for lower electronic states. rev-vdW-DF2's also tested for a magnet, and the other methods have spin only where it found one. Free molecules and solids were relaxed in rev-vdW-DF2 too, in cells and meshes of their own, and each method has one cutoff for them and the slab. Atoms count as bonded within 1.22 times the sum of their covalent radii plus 0.1 Å, and hollows of different stacking aren't told apart. Wavenumbers are with the slab held still, so by the reduced mass the stretch of a bond to one of its atoms is too low, by up to about half where that atom is much the lighter.", "search": "The learned potential PET-MAD relaxed 112 starts, which were made by docking it at random sites. It then tried 96 changes to the lowest. Another learned potential relaxed 144 more starts. DFT relaxed 5 of the proposed structures.", "known_errors": ["Against 9 binding energies of H, O and small molecules on Ru, Rh and Ir, derived from measurements, the mean absolute error was 0.33 eV (29% of the mean size) in rev-vdW-DF2, 0.49 (43%) in r²SCAN+rVV10, 0.33 (29%) in optB88-vdW and 0.29 (25%) in RPBE. In rev-vdW-DF2, all of them were too strong. RPBE's error is mostly that of NH₃ and two alkanes, which it binds too weakly or not at all. In rev-vdW-DF2, 7 differences between them of over 0.2 eV (0.61 on average) were 25% off, and 100% had the right sign. So rev-vdW-DF2 missed our pass mark (0.2 eV and 25%, with differences under 50% off and 85% right in sign). Trends between faces are barely tested. No measured case had a halogen, a precursor or a large ligand, or was on Mo or a compound.", "In all 26 whole reactions that were checked against tabulated enthalpies (of metal halides, carbonyls and RuO₄), all four methods put the way from the gaseous precursor to the film too far uphill, by a mean 1.6 to 1.9 eV a molecule (47% to 57% of the mean size). Their spread doesn't show this error, and how it's shared among the steps is unknown.", "A random 75 early fragments were searched again, about three times as hard and from another seed. In rev-vdW-DF2 that found a state over 0.1 eV lower (3% of a mean formation energy) in 6 of them, by at most 0.8 eV. The larger ones among them had had about 50 to 65 starts on PET-MAD, where later ones have 112."], "formation_energy_eV": {"reaction": "Ni(solid) + 5 CH4(g) + H2O(g) + NH3(g) → Ni(CH3N(CH3)CH2C(CH3)O)* + 7 H2(g)", "rev-vdW-DF2": 2.52, "r²SCAN+rVV10": 2.88, "optB88-vdW": 2.36, "RPBE": 4.97, "range": "2.61 eV, 82% of their mean size (0.52 eV without RPBE)", "signs": "agree"}, "in_rev-vdW-DF2": {"bonded": "Ni to 1 Ni and 3 Si; C to 1 Si; O to 1 Si", "bonds_to_the_slab_Å": {"Ni1–Si(s)": [2.2, 2.2, 2.28], "Ni1–Ni(s)": [2.7], "C6–Si(s)": [2.05], "O7–Si(s)": [1.68]}, "own_bonds_Å": {"C2–C6": 1.53, "C6–O7": 1.44, "C6–C8": 1.56, "Ni1–N11": 2.05, "C8–N11": 1.5, "N11–C12": 1.49, "N11–C16": 1.49}, "bader_charge_e": -1.54, "bader_charges_e": {"Ni1": -0.28, "C2": 0.01, "C6": -0.02, "O7": -1.32, "C8": 0.28, "N11": -0.92, "C12": 0.28, "C16": 0.28}, "work_function_eV": {"clean": 4.92, "with_it": 3.93}, "d_band_centre_of_the_bonded_atoms_when_clean_eV": -1.9, "largest_move_of_a_slab_atom_Å": 0.57, "poses_and_their_eV_above_it_on_the_structures_mesh": [["Ni to 1 Ni and 3 Si; C to 1 Si; O to 1 Si", 0.0], ["Ni to 2 Ni and 3 Si; C to 1 Ni; O to 1 Si", 0.02], ["Ni to 1 Ni and 3 Si; C to 1 Si; O to 1 Si", 0.16], ["Ni to 3 Ni and 3 Si; C to 1 Si; O to 1 Si", 0.2], ["Ni to 2 Ni and 3 Si; C to 1 Si; O to 1 Si", 0.39]], "structure_Å": "Ni1 0.00 0.00 0.83; C2 -0.57 -4.83 2.59; H3 -0.03 -4.74 3.55; H4 -1.64 -4.98 2.80; H5 -0.19 -5.73 2.08; C6 -0.35 -3.57 1.75; O7 1.06 -3.39 1.56; C8 -0.96 -2.40 2.58; H9 -0.97 -2.71 3.65; H10 -2.01 -2.28 2.27; N11 -0.34 -1.04 2.56; C12 0.93 -1.03 3.33; H13 1.67 -1.68 2.83; H14 1.32 -0.01 3.38; H15 0.75 -1.40 4.36; C16 -1.30 -0.15 3.28; H17 -1.48 -0.53 4.31; H18 -2.25 -0.10 2.74; H19 -0.87 0.86 3.35; Si(s) -1.23 -1.03 -0.67; Ni(s) -1.95 1.27 -0.54; Si(s) 0.20 1.98 -0.27; Si(s) 1.93 -0.03 -0.23; Si(s) -1.29 -3.85 -0.04; Si(s) 1.74 -3.42 0.02"}, "run_times": ["a search for a fragment's poses with the learned potential PET-MAD (109 atoms): 1,066 s on 16 vCPUs (AMD EPYC).", "relaxations with a learned potential, and not DFT (109 atoms): 23 s on one shared H100.", "rev-vdW-DF2 relaxation of a slab, 6 runs (90 to 109 atoms): 40 to 257 s each on 16 vCPUs (AMD EPYC, Intel Xeon).", "rev-vdW-DF2 single point on a slab, with a search for lower electronic states, 4 runs (90 to 109 atoms): 27 to 312 s each on 16 vCPUs (AMD EPYC).", "r²SCAN+rVV10 single point on a slab, with a search for lower electronic states, 2 runs (90 to 109 atoms): 126 to 232 s each on 16 vCPUs (AMD EPYC).", "optB88-vdW single point on a slab, with a search for lower electronic states, 2 runs (90 to 109 atoms): 44 to 58 s each on 16 vCPUs (AMD EPYC).", "RPBE single point on a slab, with a search for lower electronic states, 2 runs (90 to 109 atoms): 29 to 70 s each on 16 vCPUs (AMD EPYC, Intel Xeon).", "rev-vdW-DF2 force constants of an adsorbate by finite differences in the DFT code, 4 runs (109 atoms): 312 to 1,148 s each on 16 vCPUs (AMD EPYC, Intel Xeon)."]}